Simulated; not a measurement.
{"formula": "La2Mo3O12", "space_group": "C2/c", "property": "electronic permittivity and Born charges", "method": {"name": "HSE06 perturbation theory, with the ions held, on the structure from r²SCAN", "program": "dft", "known_error": "In our tests of HSE06 on 19 crystals without moments, the electronic permittivity was typically 2% from the measured one, and at worst 35% too low."}, "notes": ["The indices and the reflectance, at normal incidence, hold well below the gap and above the vibrations, and the polarisability is by Clausius and Mossotti's relation. A single permittivity is a mean over directions, and the single index and the reflectance follow from the mean electronic permittivity. The principal indices are listed lowest first, and the birefringence is their spread.", "Tensors have x along a and y in the plane of a and b, and a Born tensor is that of the atom at its site's listed position, with a row for each direction of the field. An element's sites are numbered in the structure's order.", "The structure's stability wasn't tested in HSE06.", "The remaining notes are on the crystal's structure and ground state.", "In a wide-gap oxide of Ti, V, Nb, Ta, Mo or W, the gap in r²SCAN is typically 0 to 15% below the measured edge of absorption, by our tests."], "structure": {"cell": {"a": 7.594, "b": 11.909, "c": 12.035, "beta": 108.26}, "sites": [["La", "8f", 0.1706, 0.1236, 0.0908], ["Mo", "4e", 0, 0.8751, 0.25], ["Mo", "8f", 0.1656, 0.3708, 0.5746], ["O", "8f", 0.0169, 0.447, 0.9007], ["O", "8f", 0.0621, 0.2748, 0.4616], ["O", "8f", 0.1203, 0.2036, 0.8797], ["O", "8f", 0.157, 0.0442, 0.4576], ["O", "8f", 0.1622, 0.0385, 0.7168], ["O", "8f", 0.232, 0.1978, 0.291]], "relaxed_in": "r²SCAN", "starting_structure": "a calculated one from the Materials Project"}, "values": {"electronic_permittivity": 3.64, "refractive_index": 1.91, "principal_refractive_indices": [1.902, 1.906, 1.914], "birefringence": 0.012, "reflectance_below_the_gap": 0.097, "electronic_polarisability_Å3_per_formula_unit": 28.9, "electronic_permittivity_tensor": [[3.66, 0, -0.01], [0, 3.62, 0], [-0.01, 0, 3.64]], "born_charges_e": [{"site": "La", "mean": 4.82, "tensor": [[4.96, 0.11, -0.22], [0.07, 4.58, -0.04], [0.27, 0, 4.9]]}, {"site": "Mo1", "mean": 4.65, "tensor": [[3.97, 0, 0.42], [0, 5.1, 0], [-0.39, 0, 4.87]]}, {"site": "Mo2", "mean": 4.74, "tensor": [[5.02, 0.02, 0.04], [0.26, 4.72, 0.4], [-0.24, -0.11, 4.47]]}, {"site": "O1", "mean": -1.84, "tensor": [[-3.32, -0.72, 0.19], [-0.81, -1.42, -0.09], [0.13, -0.19, -0.78]]}, {"site": "O2", "mean": -1.92, "tensor": [[-1.34, -0.42, -0.42], [-0.63, -2.48, -1.38], [-0.46, -1.5, -1.93]]}, {"site": "O3", "mean": -2.17, "tensor": [[-1.2, -0.45, -0.47], [-0.6, -2.21, -1.2], [-0.48, -1.0, -3.09]]}, {"site": "O4", "mean": -2.31, "tensor": [[-3.34, -1.08, 0.39], [-1.06, -2.34, 0.62], [0.43, 0.44, -1.25]]}, {"site": "O5", "mean": -1.78, "tensor": [[-1.89, 1.33, 0.51], [1.28, -2.22, -0.65], [0.61, -0.61, -1.22]]}, {"site": "O6", "mean": -1.86, "tensor": [[-0.88, -0.12, -0.23], [-0.08, -1.17, 0.48], [-0.06, 0.59, -3.54]]}]}, "ground_state": {"method": "r²SCAN", "program": "dft", "energy_above_hull_meV_per_atom": 0, "magnetic_order": "none"}, "run_times": {"this_property": ["HSE06 single point (34 atoms, 9 k-points): 20 s on 16 vCPUs (AMD EPYC).", "HSE06 DFPT permittivity and Born charges with their ground state (34 atoms, 9 k-points, further k-points of its own for the field's response): 85 s on 32 vCPUs (AMD EPYC).", "Together these used 51 vCPU-minutes."]}}